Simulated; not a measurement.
{"material": "Ca on AlGaN₂(0001)", "family": "contacts to nitride semiconductors", "design": {"semiconductor": "AlGaN2", "face": "(0001)", "contact": "Ca"}, "name": "Ca on AlGaN₂(0001)", "semiconductor": "AlGaN2", "semiconductor_face": "(0001)", "contact": "Ca", "contact_structure": "fcc", "contact_space_group": "Fm-3m", "spin": "none, so any magnetic order is left out", "terminating_element": null, "segregated_element": null, "method": "Periodic cells of alternating semiconductor and contact, each with two interfaces and its own orientation of the contact, which takes the strain. The learned potential PET-MAD chose each cell's endings and arrangement. Our DFT code then relaxed all but the semiconductor's middle in r²SCAN (PAW, 480 eV). A barrier joins r²SCAN's Fermi level to the bulk's HSE06 band edges through the electrostatic potential in that middle, with spin–orbit coupling in the valence edge. It is the named face's, and the interface energy is the mean of that face's and the opposite one's. The interface energy is against the bulk semiconductor and the strained contact, whose strain energy is the learned potential's, at the chemical potentials given, which are in the middle of any range that is left free, and against the pure element for any added atoms. That with no reservoir has each cell at the potentials that favour it least, of those that the two crystals allow with the difference between the two mixed elements held as given. A relaxation has settled once its forces are under 0.12 eV/Å and the next step promises under 0.03 eV, or once they are under 0.35 eV/Å and two steps have gained under 0.03 eV.", "check_against_measurements": {"summary": "This method failed its comparison with measurements on such contacts. Against published electron barriers of 13 contacts on GaN and AlN, it was 1.16 eV off (root mean square), though studies of n-type and p-type layers differ by more than that among themselves. Within one study, the difference between two contacts was 1.00 eV off, which is worse than the 0.42 eV of predicting none. AlGaN₂, BN, most compounds and interface energies are unchecked. That comparison came before the search was made to favour stoichiometric faces, and a rerun of most of its cases was still worse than predicting none. The calculated gaps of GaN and AlN are 3.15 and 5.61 eV, against a measured 3.43 (Liu et al., MRS Proceedings) and 6.02 (Physical Review B 82, 075208, 2010). So these values are this method's, and aren't known to be a real contact's.", "properties": {}}, "notes": ["across this face the ordered alloy is a stack of pure planes, and each face is tried with only three of its four endings, so which parent compound's layer the contact meets, and a surplus of up to a plane, needn't be a preference", "on this polar face the barrier is rough, as the potential's slope in the semiconductor's middle is followed in a straight line to the face", "every interface is clean and at 0 K; the search lets the outer 3 to 4 Å of each crystal mix, which for a reactive metal can take up most or all of the contact, as that may be only 11 Å thick", "the search is short and can miss the lowest arrangement, and the barriers have no image lowering or band bending", "the k-mesh is shifted to leave out the zone's centre, so states at a band's very edge aren't sampled; a negative barrier means that the Fermi level lies in the band, and its size is rough", "VASP supplied the band edges' small steps from the k-mesh to the true extrema, and the spin–orbit shift", "the two mixed elements' chemical potentials differ as the energies of formation of AlN and GaN do, or as nearly as the contact allows", "in choosing the cells, any more or less N than a stoichiometric face has was priced at whichever end of the semiconductor's range of chemical potentials favours it least", "AlGaN₂ is an ordered crystal, which stands for the alloy with equal parts", "the search could add or remove outer atoms, so the element that meets the contact needn't be the one that usually ends this face"], "caution": "Some of these results are doubtful; see the notes after them.", "electron_barrier_eV": -0.19, "hole_barrier_eV": 4.38, "hse06_band_gap_eV": 4.18, "interface_energy_J_per_m2": 0.29, "interface_energy_with_no_reservoir_J_per_m2": 0.65, "values_are": "means over the cells", "cells_without_a_result": 0, "barrier_standard_error_eV": 0.42, "barrier_standard_error_is": "from these cells' scatter", "chemical_potentials_against_the_elements_eV": {"Al": -2.6, "Ga": -0.65, "N": -0.65, "Ca": 0.0}, "cells": [{"contact_face": "(100)", "contact_strains_percent": [-2.1, -5.9], "area_angstrom2": 42.8, "formula": "Al20Ca15Ga20N43", "electron_barrier_eV": -0.62, "hole_barrier_eV": 4.8, "interface_energy_J_per_m2": 0.27, "rough_electron_barrier_at_the_opposite_face_eV": 1.81, "depth_of_the_deepest_atom_whose_bonding_differs_from_the_bulks_angstrom": 5.7, "k_mesh": [6, 4, 1], "largest_force_eV_per_angstrom": 0.091, "relaxation_settled": true, "thickest_mixed_layer_angstrom": 3.1, "contact_atoms": 15, "contact_atoms_over_3.6_angstrom_from_the_semiconductors": 3, "structure_from_the_learned_potential": {"lattice_angstrom": [[0.0, 5.448, 0.0], [-7.864, -2.724, 0.0], [2.227, -1.542, 33.614]], "species": ["Ca", "Ca", "Ca", "N", "Ca", "Ca", "Ca", "N", "N", "N", "N", "N", "Ga", "Ga", "Ga", "Ga", "Ga", "N", "N", "N", "N", "N", "Al", "Al", "Al", "Al", "Al", "N", "N", "N", "N", "N", "Ga", "Ga", "Ga", "Ga", "Ga", "N", "N", "N", "N", "N", "Al", "Al", "Al", "Al", "Al", "N", "N", "N", "N", "N", "Ga", "Ga", "Ga", "Ga", "Ga", "N", "N", "N", "N", "N", "Al", "Al", "Al", "Al", "Al", "N", "N", "N", "N", "N", "Ga", "Ga", "Ga", "Ga", "Ga", "Al", "Al", "Al", "N", "N", "N", "N", "N", "Al", "Al", "Ca", "N", "N", "Ca", "Ca", "Ca", "Ca", "Ca", "Ca", "Ca", "Ca"], "cartesian_positions_angstrom": [[-7.091, -1.578, -15.247], [-2.363, 3.876, -15.299], [-4.741, 1.271, -15.204], [-4.734, 3.704, -15.166], [-4.702, -1.412, -12.495], [-1.777, 0.943, -12.155], [-7.664, 0.943, -12.152], [-0.041, 5.412, -10.622], [-1.537, 2.688, -10.622], [-6.272, -0.005, -10.583], [-3.169, -0.004, -10.583], [-4.72, 2.797, -10.528], [-6.247, 1.85, -9.868], [-3.191, 1.85, -9.867], [-7.819, -0.96, -9.851], [-1.621, 4.488, -9.851], [-4.721, -0.854, -9.77], [-7.858, -0.92, -7.908], [-1.579, 4.528, -7.909], [-6.292, 1.818, -7.911], [-3.145, 1.818, -7.91], [-4.718, -0.894, -7.852], [-4.718, 2.724, -7.312], [-0.002, 5.438, -7.323], [-1.571, 2.714, -7.323], [-3.138, 0.008, -7.305], [-6.299, 0.008, -7.306], [-6.297, 0.003, -5.425], [-3.142, 0.003, -5.425], [-4.72, 2.722, -5.429], [-0.002, -0.001, -5.437], [-1.573, 2.723, -5.437], [-7.867, -0.91, -4.759], [-4.719, -0.906, -4.76], [-6.293, 1.818, -4.757], [-1.571, 4.538, -4.759], [-3.145, 1.818, -4.757], [-7.864, -0.908, -2.798], [-4.718, -0.908, -2.798], [-6.291, 1.816, -2.798], [-1.573, 4.54, -2.798], [-3.145, 1.816, -2.798], [-6.291, 0.0, -2.226], [-3.145, 0.0, -2.226], [-4.718, 2.724, -2.226], [0.0, 0.0, -2.226], [-1.573, 2.724, -2.226], [-6.291, 0.0, -0.334], [-3.145, 0.0, -0.334], [-4.718, 2.724, -0.334], [0.0, 0.0, -0.334], [-1.573, 2.724, -0.334], [-7.864, -0.908, 0.334], [-4.718, -0.908, 0.334], [-6.291, 1.816, 0.334], [-1.573, 4.54, 0.334], [-3.145, 1.816, 0.334], [-7.864, -0.908, 2.3], [-4.718, -0.908, 2.3], [-6.291, 1.816, 2.3], [-1.573, 4.54, 2.3], [-3.145, 1.816, 2.3], [-6.291, 0.0, 2.872], [-3.145, 0.0, 2.872], [-4.718, 2.724, 2.872], [0.0, 0.0, 2.872], [-1.573, 2.724, 2.872], [-6.225, -0.019, 4.748], [-3.216, 0.035, 4.813], [-4.65, 2.759, 4.812], [-0.002, -0.035, 4.885], [-1.641, 2.704, 4.751], [-7.864, -0.804, 5.215], [-4.714, -0.922, 5.587], [-6.152, 1.772, 5.335], [-1.715, 4.496, 5.335], [-3.153, 1.801, 5.588], [-0.002, 5.449, 6.98], [-6.45, 0.015, 7.919], [-1.411, 2.74, 7.906], [0.002, 1.803, 7.133], [-6.31, 1.823, 7.333], [-1.56, 4.55, 7.336], [-4.744, -0.886, 7.639], [-3.123, 1.841, 7.645], [-4.856, 2.685, 8.246], [-3.022, -0.046, 8.249], [-0.0, 5.029, 9.976], [-5.155, 2.555, 10.111], [-2.728, -0.17, 10.115], [-5.075, -0.487, 10.444], [-2.804, 2.234, 10.384], [-5.372, 2.333, 12.503], [-2.44, -0.388, 12.498], [-0.067, 2.341, 13.097], [-2.545, 2.339, 15.98], [0.202, 5.062, 15.591], [-5.081, -0.391, 15.33]]}, "structure_relaxed_in_r2scan": {"lattice_angstrom": [[0.0, 5.448, 0.0], [-7.864, -2.724, 0.0], [2.218, -1.513, 33.549]], "species": ["Ca", "Ca", "Ca", "N", "Ca", "Ca", "Ca", "N", "N", "N", "N", "N", "Ga", "Ga", "Ga", "Ga", "Ga", "N", "N", "N", "N", "N", "Al", "Al", "Al", "Al", "Al", "N", "N", "N", "N", "N", "Ga", "Ga", "Ga", "Ga", "Ga", "N", "N", "N", "N", "N", "Al", "Al", "Al", "Al", "Al", "N", "N", "N", "N", "N", "Ga", "Ga", "Ga", "Ga", "Ga", "N", "N", "N", "N", "N", "Al", "Al", "Al", "Al", "Al", "N", "N", "N", "N", "N", "Ga", "Ga", "Ga", "Ga", "Ga", "Al", "Al", "Al", "N", "N", "N", "N", "N", "Al", "Al", "Ca", "N", "N", "Ca", "Ca", "Ca", "Ca", "Ca", "Ca", "Ca", "Ca"], "cartesian_positions_angstrom": [[-7.075, -1.588, -15.242], [-2.39, 3.832, -15.307], [-4.754, 1.282, -15.214], [-4.738, 3.635, -15.27], [-4.736, -1.449, -12.533], [-1.784, 0.947, -12.182], [-7.646, 0.946, -12.181], [-0.042, 5.409, -10.593], [-1.534, 2.684, -10.595], [-6.277, 0.003, -10.552], [-3.163, 0.003, -10.56], [-4.72, 2.797, -10.507], [-6.251, 1.848, -9.868], [-3.188, 1.848, -9.871], [-7.822, -0.958, -9.854], [-1.618, 4.49, -9.857], [-4.719, -0.851, -9.784], [-7.861, -0.919, -7.885], [-1.579, 4.529, -7.887], [-6.294, 1.82, -7.887], [-3.146, 1.819, -7.889], [-4.719, -0.893, -7.839], [-4.72, 2.726, -7.32], [-0.003, 5.439, -7.327], [-1.573, 2.715, -7.327], [-3.14, 0.008, -7.314], [-6.299, 0.008, -7.314], [-6.296, 0.002, -5.414], [-3.142, 0.002, -5.414], [-4.719, 2.723, -5.417], [-0.002, -0.002, -5.422], [-1.573, 2.722, -5.422], [-7.866, -0.91, -4.769], [-4.719, -0.906, -4.772], [-6.293, 1.818, -4.768], [-1.572, 4.538, -4.769], [-3.145, 1.818, -4.767], [-7.864, -0.908, -2.798], [-4.718, -0.908, -2.798], [-6.291, 1.816, -2.798], [-1.573, 4.54, -2.798], [-3.145, 1.816, -2.798], [-6.291, 0.0, -2.226], [-3.145, 0.0, -2.226], [-4.718, 2.724, -2.226], [0.0, 0.0, -2.226], [-1.573, 2.724, -2.226], [-6.291, 0.0, -0.334], [-3.145, 0.0, -0.334], [-4.718, 2.724, -0.334], [0.0, 0.0, -0.334], [-1.573, 2.724, -0.334], [-7.864, -0.908, 0.334], [-4.718, -0.908, 0.334], [-6.291, 1.816, 0.334], [-1.573, 4.54, 0.334], [-3.145, 1.816, 0.334], [-7.864, -0.908, 2.3], [-4.718, -0.908, 2.3], [-6.291, 1.816, 2.3], [-1.573, 4.54, 2.3], [-3.145, 1.816, 2.3], [-6.291, 0.0, 2.872], [-3.145, 0.0, 2.872], [-4.718, 2.724, 2.872], [0.0, 0.0, 2.872], [-1.573, 2.724, 2.872], [-6.232, -0.016, 4.74], [-3.201, 0.028, 4.784], [-4.664, 2.751, 4.785], [-0.0, -0.025, 4.862], [-1.632, 2.707, 4.74], [-7.863, -0.807, 5.271], [-4.704, -0.925, 5.577], [-6.167, 1.775, 5.363], [-1.699, 4.499, 5.358], [-3.161, 1.799, 5.577], [-0.003, 5.466, 7.08], [-6.406, 0.006, 7.994], [-1.455, 2.737, 7.978], [0.0, 1.828, 7.186], [-6.305, 1.816, 7.329], [-1.564, 4.54, 7.322], [-4.718, -0.901, 7.568], [-3.146, 1.825, 7.574], [-4.84, 2.691, 8.24], [-3.027, -0.038, 8.242], [0.083, 4.908, 10.091], [-5.137, 2.584, 10.1], [-2.744, -0.137, 10.1], [-5.05, -0.515, 10.501], [-2.803, 2.207, 10.46], [-5.325, 2.331, 12.539], [-2.437, -0.39, 12.516], [-0.04, 2.319, 13.058], [-2.575, 2.325, 15.852], [0.169, 5.047, 15.504], [-5.093, -0.394, 15.304]]}}, {"contact_face": "(111)", "contact_strains_percent": [5.7, 5.7], "area_angstrom2": 60.0, "formula": "Al28Ca21Ga28N60", "electron_barrier_eV": 0.23, "hole_barrier_eV": 3.95, "interface_energy_J_per_m2": 0.32, "rough_electron_barrier_at_the_opposite_face_eV": 0.89, "k_mesh": [4, 4, 1], "largest_force_eV_per_angstrom": 0.101, "relaxation_settled": true, "thickest_mixed_layer_angstrom": 3.0, "contact_atoms": 21, "contact_atoms_over_3.6_angstrom_from_the_semiconductors": 7, "structure_from_the_learned_potential": {"lattice_angstrom": [[-1.573, 8.172, 0.0], [-6.291, -5.448, 0.0], [-1.929, -1.553, 34.469]], "species": ["Ca", "Ca", "Ca", "Ca", "Ca", "N", "N", "N", "N", "N", "N", "N", "Ga", "Ga", "Ga", "Ga", "Ga", "Ga", "Ga", "N", "N", "N", "N", "N", "N", "N", "Al", "Al", "Al", "Al", "Al", "Al", "Al", "N", "N", "N", "N", "N", "N", "N", "Ga", "Ga", "Ga", "Ga", "Ga", "Ga", "Ga", "N", "N", "N", "N", "N", "N", "N", "Al", "Al", "Al", "Al", "Al", "Al", "Al", "N", "N", "N", "N", "N", "N", "N", "Ga", "Ga", "Ga", "Ga", "Ga", "Ga", "Ga", "N", "N", "N", "N", "N", "N", "N", "Al", "Al", "Al", "Al", "Al", "Al", "Al", "N", "N", "N", "N", "N", "N", "N", "Ga", "Ga", "Ga", "Ga", "Ga", "Ga", "Ga", "Al", "Al", "Al", "Al", "N", "N", "N", "N", "N", "N", "N", "Al", "Al", "Al", "Ca", "Ca", "Ca", "N", "N", "N", "Ca", "N", "Ca", "Ca", "Ca", "Ca", "Ca", "Ca", "Ca", "Ca", "Ca", "Ca", "Ca", "Ca"], "cartesian_positions_angstrom": [[-6.289, -3.635, -12.385], [-1.542, 6.509, -12.26], [-3.289, -1.869, -12.26], [-3.026, 3.527, -12.258], [-4.722, 0.904, -12.172], [-3.147, 5.446, -10.72], [-4.649, 2.698, -10.622], [-6.307, 0.074, -10.619], [-3.204, -0.051, -10.623], [-4.754, -2.75, -10.601], [-1.536, 2.706, -10.6], [-0.006, 0.041, -10.599], [-1.534, 4.541, -9.876], [-4.738, 4.506, -9.877], [-1.593, -0.875, -9.877], [-3.086, 1.765, -9.834], [-6.278, 1.894, -9.833], [-4.793, -0.936, -9.834], [-6.292, -3.632, -9.727], [-1.573, 4.543, -7.937], [-4.715, 4.538, -7.938], [-1.576, -0.91, -7.938], [-3.134, 1.805, -7.908], [-6.287, 1.831, -7.907], [-4.733, -0.913, -7.908], [-6.291, -3.632, -7.842], [-3.146, 5.448, -7.331], [-6.296, 0.008, -7.312], [-3.15, -0.009, -7.312], [-4.708, 2.725, -7.312], [-1.581, 2.734, -7.291], [-4.705, -2.723, -7.292], [-1.578, 8.16, -7.291], [-4.713, -2.724, -5.427], [-6.294, 0.002, -5.441], [-3.147, -0.002, -5.441], [-4.717, 2.726, -5.441], [-0.005, -0.005, -5.427], [-1.577, 2.731, -5.427], [-3.147, 5.449, -5.453], [-6.292, -3.631, -4.751], [-1.576, 4.547, -4.751], [-4.721, -0.906, -4.751], [-6.29, 1.818, -4.751], [-1.578, -0.912, -4.751], [-3.147, 1.815, -4.751], [-4.713, 4.54, -4.751], [-6.291, -3.632, -2.798], [-1.573, 4.54, -2.798], [-4.718, -0.908, -2.798], [-6.291, 1.816, -2.798], [-1.573, -0.908, -2.798], [-3.145, 1.816, -2.798], [-4.718, 4.54, -2.798], [-4.718, -2.724, -2.226], [-6.291, 0.0, -2.226], [-3.145, 0.0, -2.226], [-4.718, 2.724, -2.226], [0.0, 0.0, -2.226], [-1.573, 2.724, -2.226], [-3.145, 5.448, -2.226], [-4.718, -2.724, -0.334], [-6.291, 0.0, -0.334], [-3.145, 0.0, -0.334], [-4.718, 2.724, -0.334], [0.0, 0.0, -0.334], [-1.573, 2.724, -0.334], [-3.145, 5.448, -0.334], [-6.291, -3.632, 0.334], [-1.573, 4.54, 0.334], [-4.718, -0.908, 0.334], [-6.291, 1.816, 0.334], [-1.573, -0.908, 0.334], [-3.145, 1.816, 0.334], [-4.718, 4.54, 0.334], [-6.291, -3.632, 2.3], [-1.573, 4.54, 2.3], [-4.718, -0.908, 2.3], [-6.291, 1.816, 2.3], [-1.573, -0.908, 2.3], [-3.145, 1.816, 2.3], [-4.718, 4.54, 2.3], [-4.718, -2.724, 2.872], [-6.291, 0.0, 2.872], [-3.145, 0.0, 2.872], [-4.718, 2.724, 2.872], [0.0, 0.0, 2.872], [-1.573, 2.724, 2.872], [-3.145, 5.448, 2.872], [-4.716, -2.746, 4.924], [-6.349, 0.077, 4.786], [-3.125, -0.013, 4.902], [-4.773, 2.694, 4.768], [0.052, -0.039, 4.789], [-1.564, 2.772, 4.76], [-3.13, 5.437, 4.762], [-6.378, -3.705, 5.338], [-1.574, 4.584, 5.469], [-4.825, -0.852, 5.277], [-6.276, 1.828, 5.647], [-1.463, -0.965, 5.416], [-3.159, 1.901, 5.289], [-4.614, 4.465, 5.392], [-4.694, -2.74, 7.104], [-3.164, 0.001, 7.141], [-1.598, 2.753, 7.688], [-3.327, 5.583, 8.12], [-1.672, 4.574, 7.441], [-3.116, 1.816, 7.254], [-6.299, -3.587, 7.361], [-4.75, -0.913, 7.345], [-4.729, 4.481, 7.381], [-1.542, -0.814, 7.422], [-6.253, 1.789, 7.712], [-6.356, -0.156, 8.22], [-6.261, -5.328, 8.227], [-4.524, 2.689, 8.199], [-2.426, 0.38, 10.109], [-5.196, -2.616, 10.051], [-2.498, 4.259, 10.537], [-6.438, -0.616, 10.031], [-3.902, 2.384, 9.953], [-0.016, 0.571, 10.055], [-6.088, 1.689, 10.455], [-2.648, 4.348, 13.0], [-2.648, -2.19, 13.001], [-6.278, -4.728, 12.536], [-3.671, 2.338, 12.748], [-6.674, -0.737, 12.727], [-2.599, 4.287, 15.404], [-5.925, 1.604, 15.765], [-2.023, 0.257, 15.915], [-5.15, -2.558, 15.845], [-1.259, 2.586, 18.96], [-4.305, -0.366, 19.002], [-1.8, 6.676, 18.943], [-5.008, 3.861, 18.741]]}, "structure_relaxed_in_r2scan": {"lattice_angstrom": [[-1.573, 8.172, 0.0], [-6.291, -5.448, 0.0], [-1.883, -1.383, 34.672]], "species": ["Ca", "Ca", "Ca", "Ca", "Ca", "N", "N", "N", "N", "N", "N", "N", "Ga", "Ga", "Ga", "Ga", "Ga", "Ga", "Ga", "N", "N", "N", "N", "N", "N", "N", "Al", "Al", "Al", "Al", "Al", "Al", "Al", "N", "N", "N", "N", "N", "N", "N", "Ga", "Ga", "Ga", "Ga", "Ga", "Ga", "Ga", "N", "N", "N", "N", "N", "N", "N", "Al", "Al", "Al", "Al", "Al", "Al", "Al", "N", "N", "N", "N", "N", "N", "N", "Ga", "Ga", "Ga", "Ga", "Ga", "Ga", "Ga", "N", "N", "N", "N", "N", "N", "N", "Al", "Al", "Al", "Al", "Al", "Al", "Al", "N", "N", "N", "N", "N", "N", "N", "Ga", "Ga", "Ga", "Ga", "Ga", "Ga", "Ga", "Al", "Al", "Al", "Al", "N", "N", "N", "N", "N", "N", "N", "Al", "Al", "Al", "Ca", "Ca", "Ca", "N", "N", "N", "Ca", "N", "Ca", "Ca", "Ca", "Ca", "Ca", "Ca", "Ca", "Ca", "Ca", "Ca", "Ca", "Ca"], "cartesian_positions_angstrom": [[-6.282, -3.61, -12.451], [-1.546, 6.525, -12.314], [-3.289, -1.872, -12.336], [-3.025, 3.525, -12.328], [-4.726, 0.899, -12.23], [-3.146, 5.45, -10.667], [-4.641, 2.696, -10.57], [-6.305, 0.085, -10.568], [-3.209, -0.051, -10.571], [-4.744, -2.747, -10.559], [-1.539, 2.714, -10.561], [-0.008, 0.036, -10.555], [-1.54, 4.546, -9.889], [-4.731, 4.51, -9.89], [-1.595, -0.879, -9.886], [-3.088, 1.768, -9.843], [-6.276, 1.894, -9.839], [-4.789, -0.933, -9.842], [-6.292, -3.631, -9.755], [-1.574, 4.545, -7.909], [-4.714, 4.54, -7.91], [-1.577, -0.911, -7.908], [-3.134, 1.806, -7.878], [-6.287, 1.833, -7.875], [-4.733, -0.912, -7.878], [-6.292, -3.631, -7.832], [-3.146, 5.448, -7.338], [-6.297, 0.009, -7.324], [-3.15, -0.008, -7.323], [-4.708, 2.727, -7.324], [-1.578, 2.735, -7.308], [-4.707, -2.724, -7.308], [-1.579, 8.164, -7.308], [-4.713, -2.725, -5.415], [-6.293, 0.002, -5.424], [-3.146, -0.002, -5.424], [-4.715, 2.726, -5.424], [-0.004, -0.003, -5.414], [-1.574, 2.73, -5.414], [-3.146, 5.448, -5.434], [-6.291, -3.631, -4.764], [-1.575, 4.546, -4.762], [-4.72, -0.907, -4.764], [-6.289, 1.818, -4.764], [-1.576, -0.911, -4.762], [-3.145, 1.815, -4.764], [-4.713, 4.54, -4.762], [-6.291, -3.632, -2.798], [-1.573, 4.54, -2.798], [-4.718, -0.908, -2.798], [-6.291, 1.816, -2.798], [-1.573, -0.908, -2.798], [-3.145, 1.816, -2.798], [-4.718, 4.54, -2.798], [-4.718, -2.724, -2.226], [-6.291, 0.0, -2.226], [-3.145, 0.0, -2.226], [-4.718, 2.724, -2.226], [0.0, 0.0, -2.226], [-1.573, 2.724, -2.226], [-3.145, 5.448, -2.226], [-4.718, -2.724, -0.334], [-6.291, 0.0, -0.334], [-3.145, 0.0, -0.334], [-4.718, 2.724, -0.334], [0.0, 0.0, -0.334], [-1.573, 2.724, -0.334], [-3.145, 5.448, -0.334], [-6.291, -3.632, 0.334], [-1.573, 4.54, 0.334], [-4.718, -0.908, 0.334], [-6.291, 1.816, 0.334], [-1.573, -0.908, 0.334], [-3.145, 1.816, 0.334], [-4.718, 4.54, 0.334], [-6.291, -3.632, 2.3], [-1.573, 4.54, 2.3], [-4.718, -0.908, 2.3], [-6.291, 1.816, 2.3], [-1.573, -0.908, 2.3], [-3.145, 1.816, 2.3], [-4.718, 4.54, 2.3], [-4.718, -2.724, 2.872], [-6.291, 0.0, 2.872], [-3.145, 0.0, 2.872], [-4.718, 2.724, 2.872], [0.0, 0.0, 2.872], [-1.573, 2.724, 2.872], [-3.145, 5.448, 2.872], [-4.756, -2.746, 4.897], [-6.333, 0.04, 4.785], [-3.138, -0.067, 4.719], [-4.771, 2.682, 4.74], [0.01, -0.024, 4.791], [-1.595, 2.745, 4.73], [-3.138, 5.445, 4.751], [-6.433, -3.692, 5.439], [-1.588, 4.542, 5.488], [-4.757, -0.83, 5.384], [-6.302, 1.817, 5.602], [-1.555, -0.924, 5.477], [-3.164, 1.772, 5.284], [-4.654, 4.475, 5.356], [-4.764, -2.77, 7.221], [-3.184, -0.059, 7.909], [-1.851, 2.709, 8.003], [-3.259, 5.522, 8.039], [-1.683, 4.53, 7.433], [-3.156, 1.678, 7.124], [-6.4, -3.59, 7.461], [-4.785, -0.942, 7.363], [-4.74, 4.499, 7.324], [-1.514, -0.866, 7.422], [-6.218, 1.811, 7.688], [-6.387, -0.147, 8.201], [-6.244, -5.34, 8.308], [-4.46, 2.706, 7.982], [-2.151, 0.768, 10.572], [-5.159, -2.384, 10.215], [-2.389, 4.483, 10.753], [-6.451, -0.466, 10.037], [-3.217, 2.687, 9.495], [0.21, 0.541, 10.152], [-5.774, 1.735, 10.428], [-2.494, 4.628, 13.255], [-2.605, -2.027, 13.213], [-5.902, -4.695, 12.674], [-3.37, 2.563, 13.436], [-6.52, -0.572, 12.995], [-2.417, 4.711, 15.714], [-5.776, 1.751, 16.086], [-1.872, 0.392, 16.191], [-5.064, -2.471, 16.066], [-1.175, 2.779, 19.161], [-4.249, -0.27, 19.216], [-1.656, 6.917, 19.231], [-4.878, 4.054, 18.972]]}}], "notes_on_the_results": {"notes": ["at electron barriers under 0.21 eV the Fermi level is inside r²SCAN's own conduction band, whose electrons may hold the barrier up", "in all of its cells the two crystals have mixed, so the interface isn't abrupt: the barrier there is that of the mixed layer found, and not of the contact's own crystal and face, and the interface energy includes the heat of that reaction, as far as this thin cell and short search let it go", "the search could add or remove atoms at the chemical potentials given, as if from a reservoir, and the interface energy includes what that gained; had the two crystals been their only source, with pure elements left over or the alloy's proportions shifted, the same cells would give 0.65 J/m², or less if those elements reacted in turn"]}, "run_times": ["structure search with the learned potential PET-MAD, 3 runs (98 to 140 atoms): 645 to 743 s each on 16 vCPUs (AMD EPYC).", "r²SCAN relaxation in our DFT code, 2 runs (98 to 137 atoms): 264 to 517 s each on 16 vCPUs (AMD EPYC, Intel Xeon).", "r²SCAN single point in our DFT code (98 atoms): 226 s on 16 vCPUs (AMD EPYC).", "r²SCAN single point in our DFT code (137 atoms): 155 s on 16 vCPUs (Intel Xeon)."]}